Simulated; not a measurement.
{"formula": "Nb2Ru2BiAs", "space_group": "Pm", "property": "Bader charges", "method": {"name": "r²SCAN, with Bader's analysis of the density", "program": "our DFT code", "known_error": "In our tests on over 100 crystals, our DFT code's and VASP's mean charges of an element differed by 0.01 e in the median, and by about 0.3 e at most, in perchlorates, where our DFT code's match a calculation with all the electrons."}, "notes": ["Sites are numbered by element in the order of the structure's list, and are given only where an element's atoms differ by 0.05 e or more.", "A Bader charge is not an oxidation state: in a salt it's usually smaller, and in an alloy it also counts how the atoms share the space.", "Our own script averages the atoms' charges, and gives any maximum of the density on a bond between two like atoms of a non-metal or metalloid to those atoms.", "The values leave out spin–orbit coupling.", "The remaining notes are on the crystal's structure and ground state.", "Without spin–orbit coupling, the gap in r²SCAN of a compound of Pb, Bi or Po can be far wider than the real one, as it is in PbTe and Bi₂Te₃."], "structure": {"cell": {"a": 10.576, "b": 4.304, "c": 10.638, "beta": 109.54}, "sites": [["Nb", "1a", 0, 0, 0], ["Nb", "1a", 0.2404, 0, 0.755], ["Nb", "1a", 0.4903, 0, 0.5096], ["Nb", "1a", 0.746, 0, 0.272], ["Nb", "1b", 0.1191, 0.5, 0.3973], ["Nb", "1b", 0.3709, 0.5, 0.1343], ["Nb", "1b", 0.6132, 0.5, 0.8781], ["Nb", "1b", 0.8738, 0.5, 0.6327], ["Ru", "1a", 0.0009, 0, 0.7549], ["Ru", "1a", 0.2383, 0, 0.5161], ["Ru", "1a", 0.5039, 0, 0.27], ["Ru", "1a", 0.7433, 0, 0.0068], ["Ru", "1b", 0.1234, 0.5, 0.1198], ["Ru", "1b", 0.3607, 0.5, 0.8745], ["Ru", "1b", 0.6069, 0.5, 0.6248], ["Ru", "1b", 0.8719, 0.5, 0.3981], ["Bi", "1a", 0.2427, 0, 0.262], ["Bi", "1a", 0.4932, 0, 0.011], ["Bi", "1a", 0.7442, 0, 0.7555], ["Bi", "1b", 0.8733, 0.5, 0.1388], ["As", "1a", 0.9934, 0, 0.5112], ["As", "1b", 0.12, 0.5, 0.8785], ["As", "1b", 0.3662, 0.5, 0.6339], ["As", "1b", 0.6188, 0.5, 0.3882]], "relaxed_in": "r²SCAN", "starting_structure": "a calculated one from the Open Quantum Materials Database"}, "values": {"mean_charges_e": {"Nb": 1.25, "Ru": -0.9, "Bi": -0.16, "As": -0.54}, "charges_of_unlike_sites_e": {"Nb1": 1.23, "Nb2": 1.32, "Nb3": 1.28, "Nb4": 1.25, "Nb5": 1.23, "Nb6": 1.2, "Nb7": 1.2, "Nb8": 1.27, "Ru1": -0.84, "Ru2": -0.84, "Ru3": -0.9, "Ru4": -1.05, "Ru5": -0.96, "Ru6": -0.9, "Ru7": -0.9, "Ru8": -0.84}, "mean_basin_volumes_Å3": {"Nb": 15.4, "Ru": 19.4, "Bi": 24.3, "As": 20.2}}, "ground_state": {"method": "r²SCAN", "program": "our DFT code", "energy_above_hull_meV_per_atom": 60, "magnetic_order": "none"}, "run_times": {"this_property": ["Our DFT code, r²SCAN single point with Bader charges (24 atoms, 84 k-points): 95 s on 16 vCPUs (Intel Xeon)."]}}